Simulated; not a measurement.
{"formula": "BaFe2S4", "space_group": "I4/m", "property": "band gap", "method": {"name": "HSE06, without phonons or spin–orbit coupling", "program": "dft", "known_error": "In our tests on 44 magnetic insulators of 3d metals, HSE06 missed the measured gap, mostly an edge of absorption, by 0.7 eV on average, and was usually too wide."}, "notes": ["HSE06's band edges were sought on its k-mesh, at points where the ground state's bands lie at or near their edges, and where its own levels pointed to a narrower gap. So a place that symmetry doesn't fix is usually taken from those bands, and is only rough.", "HSE06 can open a false gap in a magnetic chalcogenide, pnictide or intermetallic compound of V, Cr, Fe, Co or Ni that is really a metal, or make a real gap far too wide: in one of our tests three times the measured one.", "Coordinates of k are in the reciprocal axes of the conventional cell.", "The remaining notes are on the crystal's structure and ground state.", "A real form can lie above another if it is made at high pressure or temperature. DFT can also misrank two forms, as r²SCAN puts rutile above anatase, and hcp Co above bcc.", "r²SCAN can choose the wrong magnetic order, or give one to a crystal that really has none."], "structure": {"cell": {"a": 7.751, "c": 5.351}, "sites": [["Ba", "2a", 0, 0, 0], ["Fe", "4d", 0, 0.5, 0.25], ["S", "8h", 0.1946, 0.3802, 0]], "relaxed_in": "r²SCAN", "starting_structure": "a calculated one from the Materials Project"}, "values": {"band_gap_eV": 2.36, "gap_type": "indirect", "valence_top_at": "near k = (0.32, 0.45, 0.51)", "conduction_bottom_at": "zone-boundary point k = (1, 0, 0)", "least_direct_gap_eV": 2.66, "least_direct_gap_at": "near k = (0.52, 0.09, 0.49)"}, "ground_state": {"method": "r²SCAN", "program": "dft", "energy_above_hull_meV_per_atom": 9, "band_gap_eV": 1.25, "magnetic_order": "antiferromagnetic"}, "notes_on_the_results": {"notes": ["The remaining notes are on the crystal's structure and ground state.", "The crystal lies 9 meV per atom above another structure of this formula, one from the Materials Project in space group I422."]}, "run_times": {"this_property": ["HSE06 single point with band energies (7 atoms, 45 k-points, bands at 5 k-points, spin-polarised): 2.4 min on 16 vCPUs (AMD EPYC)."]}}